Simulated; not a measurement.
{"formula": "MgAg8In2", "space_group": "C2/m", "property": "orbital make-up of the electronic states", "method": {"name": "r²SCAN, with Löwdin's projections of the states", "program": "our DFT code", "known_error": "In our tests on 61 crystals, our DFT code and VASP agreed within 0.05 eV on a centre and 1 point on a share nine times in ten, but another choice of orbitals often changes a share by 10 to 60% of itself, and typically moves a centre by 0.1 eV, or by 0.3 for an early metal's d and 0.7 for a metal's p."}, "notes": ["Our DFT code projects the states on free atoms' orbitals, made orthogonal by Löwdin's method, and our own script averages over energy, so counts and shares are approximate.", "A shell's centre is the mean energy of the middle 80% of its filled states, over all its element's atoms, and its marks are the means around their 10% and 90% points. Its count includes its share of the bonds, so a formally empty shell has one too.", "Energies are from the Fermi level, and states are counted down to −12 eV, or −17 for In 5s and In 5p. A shell may have gaps between its marks, so its centre is a mean and needn't be a level. Weight in a distant band can pull a mark far out, and the centre too.", "Densities of states are of both spins, and are converged to about 5%, except beside narrow peaks and in dips. Those at the Fermi level are averaged over about 0.1 eV, so beside a steep edge they take in its tail.", "These states are calculated without spin–orbit coupling, which would split In 5p."], "caution": "Some of these results are doubtful; see the notes after them.", "values": {"filled_shells": {"Ag 4d": {"electrons_per_atom": 9.8, "centre_eV": -5.1, "lower_mark_eV": -6.2, "upper_mark_eV": -3.9}, "In 5s": {"electrons_per_atom": 1.4, "centre_eV": -5.81, "lower_mark_eV": -8.8, "upper_mark_eV": -1.2}, "In 5p": {"electrons_per_atom": 2.6, "centre_eV": -3.41, "lower_mark_eV": -7.0, "upper_mark_eV": -0.5}}, "states_at_the_fermi_level_per_eV_per_atom": 0.26, "mean_states_per_eV_per_atom_in_ranges_from_the_fermi_level": {"−1.5 to 0 eV": 0.28, "−0.3 to 0 eV": 0.25, "0 to 0.3 eV": 0.26, "0 to 1.5 eV": 0.26}, "shares_at_the_fermi_level_percent": {"In 5p": 33, "Ag 4d": 11, "In 5s": 6, "the rest": 50}, "states_at_the_fermi_level_per_eV_per_atom_of_its_element": {"Ag 4d": 0.038, "In 5s": 0.088, "In 5p": 0.48}}, "structure": {"cell": {"a": 15.136, "b": 4.126, "c": 6.69, "beta": 106.38}, "sites": [["Mg", "2a", 0, 0, 0], ["Ag", "4i", 0.0884, 0, 0.4526], ["Ag", "4i", 0.178, 0, 0.9152], ["Ag", "4i", 0.3658, 0, 0.8163], ["Ag", "4i", 0.4566, 0, 0.2699], ["In", "4i", 0.2771, 0, 0.3499]], "relaxed_in": "r²SCAN", "starting_structure": "a calculated one from the Alexandria database"}, "ground_state": {"method": "r²SCAN", "program": "our DFT code", "energy_above_hull_meV_per_atom": 12, "magnetic_order": "none"}, "notes_on_the_results": {"notes": ["Within 1.5 eV of the Fermi level the density of states, per eV and atom and averaged over about 0.1 eV, is highest (0.29) at −1.45 eV. Within 1.5 eV of the Fermi level it is lowest (0.24) at +1.20 eV.", "The rest of the states lies in shells that aren't named, such as most elements' outer s, or in no orbital, as between the atoms. At the Fermi level it is so large that the named shells are a poor description. Most metals' empty p shells aren't projected on, so their neighbours' counts and shares take in part of that weight."]}, "run_times": {"this_property": ["Our DFT code, r²SCAN single point with density of states (11 atoms, 486 k-points, 2,890-point k-mesh for the density of states): 70 s on 16 vCPUs (AMD EPYC)."]}}